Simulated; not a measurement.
{"formula": "Ba6AgZn5", "space_group": "Cmmm", "property": "Bader charges", "method": {"name": "r²SCAN, with Bader's analysis of the density", "program": "our DFT code", "known_error": "In our tests on over 100 crystals, our DFT code's and VASP's mean charges of an element differed by 0.01 e in the median, and by about 0.3 e at most, in perchlorates, where our DFT code's match a calculation with all the electrons."}, "notes": ["A Bader charge is not an oxidation state: in a salt it's usually smaller, and in an alloy it also counts how the atoms share the space.", "Our own script averages the atoms' charges, and gives any maximum of the density on a bond between two like atoms of a non-metal or metalloid to those atoms.", "Electrons between the atoms, as in an electride, count as an atom's unless the density has a maximum there."], "structure": {"cell": {"a": 5.769, "b": 17.368, "c": 8.14}, "sites": [["Ba", "4k", 0, 0, 0.2508], ["Ba", "8n", 0, 0.3338, 0.2517], ["Ag", "2b", 0.5, 0, 0], ["Zn", "2c", 0.5, 0, 0.5], ["Zn", "4i", 0, 0.1731, 0], ["Zn", "4j", 0, 0.1653, 0.5]], "relaxed_in": "r²SCAN", "starting_structure": "a calculated one from the Alexandria database"}, "values": {"mean_charges_e": {"Ba": 1.06, "Ag": -1.15, "Zn": -1.04}, "mean_basin_volumes_Å3": {"Ba": 31.2, "Ag": 38.7, "Zn": 36.4}}, "ground_state": {"method": "r²SCAN", "program": "our DFT code", "energy_above_hull_meV_per_atom": 37, "magnetic_order": "none"}, "run_times": {"this_property": ["Our DFT code, r²SCAN single point with Bader charges (12 atoms, 216 k-points): 20 s on 16 vCPUs (AMD EPYC)."]}}